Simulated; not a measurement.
{"formula": "KSi2P3", "space_group": "C2/c", "property": "relaxed structure and ground state", "method": {"name": "PBEsol", "program": "VASP 6.6.1", "in_general": "The crystal is relaxed with density functional theory in VASP, a plane-wave PAW code, using PBEsol, a GGA functional, with spin. DFT starts from a learned potential's guess (PET-MAD or PET-OMat) where that lies near the starting structure, and from the starting structure too where the guess goes far. A few collinear magnetic orders are tried wherever a moment survives, and the relaxation keeps the starting symmetry unless such an order lowers it. All this is at 0 K, for perfectly ordered crystals, without zero-point energy, spin–orbit coupling, a Hubbard U or long-range dispersion forces. VASP gives the energies, forces and stresses, and our own optimiser moves the atoms and the cell, with the stress corrected for the finite cutoff."}, "values": {"volume_Å3_per_atom": 22.22, "density_g_per_cm3": 2.34, "formation_energy_eV_per_atom": -0.362, "band_gap_eV": 0.92, "least_direct_gap_eV": 1.02, "magnetic_order": "none"}, "structure": {"cell": {"a": 10.107, "b": 10.106, "c": 21.04, "beta": 96.89}, "sites": [["K", "8f", 0.0789, 0.1877, 0.0668], ["K", "8f", 0.1706, 0.4373, 0.4331], ["Si", "4e", 0, 0.0614, 0.25], ["Si", "4e", 0, 0.5635, 0.25], ["Si", "8f", 0.0309, 0.1875, 0.8734], ["Si", "8f", 0.2192, 0.4376, 0.6267], ["Si", "8f", 0.2489, 0.1875, 0.75], ["P", "8f", 0.0783, 0.3126, 0.5631], ["P", "8f", 0.0992, 0.4283, 0.1837], ["P", "8f", 0.1176, 0.0531, 0.6832], ["P", "8f", 0.1324, 0.1967, 0.3163], ["P", "8f", 0.1511, 0.3219, 0.8168], ["P", "8f", 0.1719, 0.0625, 0.937]], "relaxed_in": "PBEsol", "starting_structure": "a measured one from the Crystallography Open Database", "before_relaxation": {"space_group": "C2/c", "cell": {"a": 10.133, "b": 10.138, "c": 21.118, "beta": 96.88}, "sites": [["K", "8f", 0.079, 0.1879, 0.067], ["K", "8f", 0.1706, 0.4373, 0.433], ["Si", "4e", 0, 0.061, 0.25], ["Si", "4e", 0, 0.564, 0.25], ["Si", "8f", 0.031, 0.1875, 0.8736], ["Si", "8f", 0.2192, 0.4375, 0.6266], ["Si", "8f", 0.2484, 0.1877, 0.75], ["P", "8f", 0.0787, 0.3125, 0.5639], ["P", "8f", 0.1013, 0.4301, 0.1847], ["P", "8f", 0.1156, 0.0556, 0.6838], ["P", "8f", 0.134, 0.1953, 0.3153], ["P", "8f", 0.1488, 0.3195, 0.8164], ["P", "8f", 0.1718, 0.0623, 0.9361]]}}, "measured": ["Measured at an unlisted temperature: a = 10.133 Å, b = 10.138 Å, c = 21.118 Å and β = 96.88° (Feng et al., Journal of Solid State Chemistry, 2013; COD 1562574). The relaxed volume is 0.9% smaller. In the measured cell, the relaxed fractional coordinates put every atom within 0.04 Å of its measured place."], "notes_on_the_results": {"notes": ["Relaxed KSi₂P₃: space group C2/c, 48 atoms in the primitive cell, 22.22 Å³ per atom, 2.34 g/cm³", "Neighbours: K1 and K2 have 8 P at 3.25 to 3.57 Å and 2 K at 3.57 to 3.58 Å. Si1, Si2 and Si5 have 4 P at 2.27 Å [SiP₄ tetrahedron, angles 104 to 119°]. Si3 and Si4 have 4 P at 2.23 to 2.26 Å [SiP₄ tetrahedron, angles 107 to 117°]. P1 and P6 have 2 Si at 2.23 Å (107° apart) and 4 K at 3.25 to 3.57 Å. P2, P3, P4 and P5 have 3 Si at 2.26 to 2.27 Å and 2 K at 3.44 to 3.45 Å. The shortest Si–Si distance is 3.56 Å.", "Formation energy: −0.362 eV per atom, from bcc K (space group Im-3m), Si (space group Fd-3m) and black P (space group Cmce; measured enthalpies usually start from red P or else from white P, which lies higher).", "Magnetism: no moments survive from a start with parallel spins.", "Band gap (PBEsol): 0.92 eV, indirect, from a point near k = (0.29, 0.26, 0.31) to Γ. At their nearest, the two edges' k-points lie 0.27 Å⁻¹ apart. The least direct gap is 1.02 eV, at Γ. Here k is in the reciprocal axes of the conventional cell."]}, "run_times": {"this_calculation": ["The learned potential PET-MAD, first guess at the structure, which DFT may not use (48 atoms): 13 s on 4 vCPUs (AMD EPYC).", "VASP, PBEsol single point, 2 runs (48 atoms): 3.1 min (9 k-points, spin-polarised, light settings) and 4.0 min (24 k-points) on 32 vCPUs (AMD EPYC).", "The learned potential PET-OMat, finite-difference Hessian to precondition DFT's relaxation (48 atoms): 16 s on 4 vCPUs (Intel Xeon).", "VASP, PBEsol relaxation (48 atoms, 15 k-points, 4 steps): 8.9 min on 32 vCPUs (AMD EPYC).", "VASP, PBEsol single point with band energies (48 atoms, 24 k-points, bands at 83 k-points): 25 min on 32 vCPUs (Intel Xeon).", "Together these used 22 vCPU-hours."]}}